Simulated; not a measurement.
{"formula": "Sr2Zn4Ga3Ge", "space_group": "P-4m2", "property": "plasma frequency and Fermi velocity", "method": {"name": "r²SCAN", "program": "The DFT code and BoltzTraP2 26.3.1", "known_error": "In our tests on 28 metals, its plasma frequencies missed the measured ones by 13% in the median and were mostly too high, most of all in the magnets Fe and FeSn, at 1.7 and 2.6 times the measured."}, "notes": ["BoltzTraP2 interpolated the bands from 1650 irreducible k-points. The sums over the Fermi surface are at 300 K, without spin–orbit coupling. The plasma frequency is Drude's, unscreened. All electrons are taken to have one mean free path λ, which isn't calculated. Correlations that make electrons heavier are left out."], "values": {"plasma_frequency_eV": 5.44, "rms_fermi_velocity_1e5_m_per_s": 8.27, "resistivity_times_mean_free_path_1e-16_ohm_m2": 14.3, "lowest_plasma_frequency_eV": 4.06, "highest_plasma_frequency_eV": 6.01, "resistivity_times_mean_free_path_along_best_axis_1e-16_ohm_m2": 11.7, "resistivity_times_mean_free_path_along_worst_axis_1e-16_ohm_m2": 25.6}, "structure": {"cell": {"a": 4.336, "c": 10.754}, "sites": [["Sr", "2g", 0, 0.5, 0.2493], ["Zn", "1a", 0, 0, 0], ["Zn", "1b", 0.5, 0.5, 0], ["Zn", "2g", 0, 0.5, 0.6348], ["Ga", "1c", 0.5, 0.5, 0.5], ["Ga", "2g", 0, 0.5, 0.8696], ["Ge", "1d", 0, 0, 0.5]], "relaxed_in": "r²SCAN", "starting_structure": "a calculated one from the Alexandria database"}, "ground_state": {"method": "r²SCAN", "program": "dft", "energy_above_hull_meV_per_atom": 50, "magnetic_order": "none"}, "notes_on_the_results": {"notes": ["The plasma frequency is 6.01 eV in the ab plane and 4.06 along c, with a root mean square of 5.44. On their own k-mesh, these sums have 0.34 states per eV and atom at the Fermi level.", "The resistivity times λ is 11.7 × 10⁻¹⁶ Ω m² in the ab plane and 25.6 along c, with a harmonic mean of 14.3."]}, "run_times": {"this_property": ["r²SCAN single point with band energies (10 atoms, 256 k-points, bands at 50 k-points): 26 s on 4 vCPUs (AMD EPYC).", "r²SCAN single point with band energies, 8 runs (10 atoms, 256 k-points): from 12 s (bands at 252 k-points) to 83 s (bands at 1,650 k-points) on 16 vCPUs, summing to 4.9 min.", "BoltzTraP2, band interpolation and Boltzmann transport, 5 runs (10 atoms, 5 bands): from 5 s (105 irreducible k-points) to 27 s (1,650 irreducible k-points) on 4 vCPUs (AMD EPYC), summing to 56 s.", "Together these used 84 vCPU-minutes."]}}